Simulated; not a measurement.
{"formula": "Ba2B6O9(OH)4", "space_group": "P2_1", "property": "relaxed structure and ground state", "method": {"name": "PBE", "program": "dft", "in_general": "The crystal is relaxed with density functional theory in a plane-wave PAW code, using PBE, a GGA functional, with spin. DFT starts from a learned potential's guess (PET-MAD or PET-OMat) where that lies near the starting structure, and from the starting structure too where the guess goes far. A few collinear magnetic orders are tried wherever a moment survives, and the relaxation keeps the starting symmetry unless such an order lowers it. All this is at 0 K, for perfectly ordered crystals, without zero-point energy, spin–orbit coupling, a Hubbard U or long-range dispersion forces."}, "structure": {"cell": {"a": 6.938, "b": 8.795, "c": 8.594, "beta": 100.98}, "sites": [["Ba", "2a", 0.1944, 0, 0.2833], ["Ba", "2a", 0.2442, 0.1435, 0.7655], ["H", "2a", 0.1816, 0.8042, 0.6076], ["H", "2a", 0.327, 0.5476, 0.7398], ["H", "2a", 0.3812, 0.8435, 0.0032], ["H", "2a", 0.4351, 0.2705, 0.2108], ["B", "2a", 0.074, 0.3568, 0.0586], ["B", "2a", 0.0972, 0.3652, 0.3661], ["B", "2a", 0.1384, 0.6367, 0.0514], ["B", "2a", 0.3574, 0.5677, 0.4106], ["B", "2a", 0.3657, 0.4665, 0.9648], ["B", "2a", 0.4543, 0.2915, 0.4532], ["O", "2a", 0.0082, 0.5176, 0.0357], ["O", "2a", 0.0427, 0.2953, 0.2077], ["O", "2a", 0.0609, 0.7769, 0.0778], ["O", "2a", 0.0819, 0.8781, 0.5618], ["O", "2a", 0.1651, 0.5274, 0.3623], ["O", "2a", 0.2482, 0.27, 0.467], ["O", "2a", 0.2689, 0.4662, 0.7939], ["O", "2a", 0.2803, 0.3406, 0.0395], ["O", "2a", 0.3312, 0.6176, 0.039], ["O", "2a", 0.4121, 0.7204, 0.4093], ["O", "2a", 0.4191, 0.9509, 0.0132], ["O", "2a", 0.4957, 0.7196, 0.6907], ["O", "2a", 0.4977, 0.9591, 0.5452]], "relaxed_in": "PBE", "starting_structure": "a measured one from the Crystallography Open Database", "before_relaxation": {"space_group": "P2_1", "cell": {"a": 6.828, "b": 8.706, "c": 8.441, "beta": 100.61}, "sites": [["Ba", "2a", 0.1963, 0, 0.2814], ["Ba", "2a", 0.2455, 0.1389, 0.7632], ["H", "2a", 0.159, 0.8218, 0.624], ["H", "2a", 0.297, 0.5288, 0.727], ["H", "2a", 0.3889, 0.854, 0.0228], ["H", "2a", 0.462, 0.2608, 0.221], ["B", "2a", 0.0717, 0.3537, 0.0576], ["B", "2a", 0.0959, 0.362, 0.3684], ["B", "2a", 0.1409, 0.6327, 0.0528], ["B", "2a", 0.3545, 0.5709, 0.4089], ["B", "2a", 0.3665, 0.4606, 0.962], ["B", "2a", 0.4591, 0.2935, 0.4518], ["O", "2a", 0.0081, 0.5165, 0.034], ["O", "2a", 0.0356, 0.294, 0.2084], ["O", "2a", 0.0648, 0.7745, 0.0808], ["O", "2a", 0.0788, 0.8725, 0.5539], ["O", "2a", 0.1614, 0.5272, 0.3617], ["O", "2a", 0.2514, 0.2695, 0.4657], ["O", "2a", 0.2666, 0.463, 0.7915], ["O", "2a", 0.2794, 0.3351, 0.0388], ["O", "2a", 0.3353, 0.6125, 0.0419], ["O", "2a", 0.4078, 0.7248, 0.4072], ["O", "2a", 0.4179, 0.9449, 0.0167], ["O", "2a", 0.4869, 0.7213, 0.6898], ["O", "2a", 0.4963, 0.963, 0.5476]]}}, "values": {"volume_Å3_per_atom": 10.3, "density_g_per_cm3": 3.56, "formation_energy_eV_per_atom": -2.265, "band_gap_eV": 5.31, "least_direct_gap_eV": 5.31, "magnetic_order": "none"}, "measured": ["Measured at an unlisted temperature: a = 6.828 Å, b = 8.706 Å, c = 8.441 Å and β = 100.61° (Wang et al., Inorganic Chemistry, 2012; COD 4328246). The relaxed volume is 4.4% larger. In the measured cell, the relaxed fractional coordinates put every atom but H within 0.08 Å of its measured place, and every H within 0.29 Å. A measured place of H is often rough, above all where it was found with X-rays, which hardly see H and put it too near the atom that it is bonded to."], "notes_on_the_results": {"notes": ["Relaxed Ba₂B₆O₉(OH)₄: space group P2_1, 50 atoms in the primitive cell, 10.30 Å³ per atom, 3.56 g/cm³", "Neighbours: Ba1 has 10 O at 2.68 to 3.17 Å [1 more O at 3.77 Å]. Ba2 has 11 O at 2.80 to 3.25 Å [1 more O at 3.68 Å]. H1 has 1 O at 0.98 Å, and faces 1 O at 2.28 Å (O–H···O 155°). H2 and H3 have 1 O at 0.98 Å, and face 1 O at 2.01 to 2.05 Å (O–H···O 163 to 166°). H4 has 1 O at 1.00 Å, and faces 1 O at 1.76 Å (O–H···O 171°). B1, B2, B5 and B6 have 4 O at 1.44 to 1.52 Å. B3 and B4 have 3 O at 1.37 to 1.40 Å. O1, O3, O6 and O10 have 2 B at 1.37 to 1.52 Å (118 to 122° apart) and 2 Ba at 2.68 to 3.12 Å. O2, O5, O8 and O9 have 2 B at 1.37 to 1.51 Å (112 to 127° apart) and 1 Ba at 2.83 to 3.11 Å. O4, O7 and O11 have 1 H at 0.98 Å, 1 B at 1.48 to 1.50 Å and 2 Ba at 2.81 to 3.17 Å. O12 has 1 H at 1.00 Å, 1 B at 1.49 Å and 1 Ba at 2.87 Å. O13 has 2 B at 1.39 and 1.51 Å (122° apart) and 2 Ba at 2.80 and 3.25 Å. The shortest Ba–B distance is 3.31 Å.", "DFT ends in this structure both from the starting structure and from a learned potential's guess.", "Formation energy: −2.265 eV per atom, from bcc Ba (space group Im-3m), H₂ molecules, α-rhombohedral B (space group R-3m) and O₂ molecules.", "Magnetism: no moments survive from a start with parallel spins.", "Band gap (PBE): 5.31 eV, direct, at Γ."]}, "run_times": {"this_calculation": ["The learned potential PET-MAD, first guess at the structure, which DFT may not use (50 atoms): 26 s on 4 vCPUs (AMD EPYC).", "PBE single point, 3 runs (50 atoms): from 15 s (24 k-points, spin-polarised) to 43 s (72 k-points) on 16 vCPUs, summing to 73 s.", "PBE relaxation, 2 runs (50 atoms): 18 s (24 k-points, 10 steps) and 44 s (12 k-points, 8 steps) on 16 vCPUs (AMD EPYC).", "PBE single point with band energies, 2 runs (50 atoms, 24 k-points): 8 s (bands at 5 k-points) and 36 s (bands at 70 k-points) on 16 vCPUs (AMD EPYC).", "Together these used 49 vCPU-minutes."]}}